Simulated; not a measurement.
{"material": "AlN with Zn on 18.8% of the cation sites and compensating vacancies on 6.25% of the N sites, stress-free", "series": ["AlN with 9 X on cation sites and 3 anion vacancies, in a cell of 48 formula units, stress-free: the element X changes", "AlN with 3n Zn on cation sites and n anion vacancies, in a cell of 48 formula units, stress-free: the number n changes", "Wurtzites with 9 Zn on cation sites and 3 anion vacancies, in a cell of 48 formula units, stress-free: the host changes"], "method": "Plane-wave PAW DFT in our DFT code, with static nuclei, in a neutral periodic cell of 48 formula units, Al39Zn9N45. Structures were searched with the learned potential PET-MAD, which also proposed the steps, and relaxed on r²SCAN+rVV10's forces at the k-point (¼, ¼, ¼). Values in r²SCAN, PBEsol and LDA are each relaxed again in that functional, on its own lattice, and HSE06's are single points on the r²SCAN+rVV10 structures. Energies, gaps and charges are taken on four k-points that include Γ, after a search for lower electronic states, which also tries spin in the main method, and in the others if the gap is narrow. A gap is between the last filled and the first empty level there, a defect's included. The smooth cutoff is centred at 570 eV, or 510 eV in HSE06. The cell's size and c/a are free, and it keeps its hexagonal or cubic shape. The cations are in one fixed quasi-random arrangement. Coordinations are Hoppe's effective ones, with their weighted bond lengths. PET-MAD tried each compensating vacancy or guest anion on each site in turn, separately in each stress-free phase. The layered structure is the wurtzite's own cell, relaxed with each column's mean buckling held at zero, so it needn't be a minimum. Rock salt and zinc blende have a quasi-random arrangement of their own. Two cells' levels are lined up by the mean electrostatic potential at their N atoms. There is no vibrational, surface or interface energy.", "known_errors": ["The checks against measurements give mean differences, for r²SCAN+rVV10 unless another method is named. Our marks were set beforehand. A value's is in brackets, and changes between compositions or stresses have to be within 50% of their size, with 80% going the right way.", "The lattice constant a, against AlScN and GaScN films: 0.8% off on 13 values (mark 1%); the changes are 31% off; 9 of 9 go the right way. This met our marks.", "The ratio c/a, against AlScN, AlBN, GaScN and ZnMgO films: 0.9% off on 20 values (mark 1.5%); the changes are 33% off; 12 of 12 go the right way. This met our marks.", "The HSE06 gap, against AlScN, AlBN, AlYN and ZnMgO films: 12% off on 13 values (mark 10%); the changes are 39% off; 7 of 8 go the right way. This missed our marks.", "The dopant's share past which rock salt is lower than wurtzite, against where it first appears in films: 33% off on 4 values (mark 25%). This missed our marks. It's 49% against 35 to 40% in AlScN, 37% against 58% in ZnMgO, and 19% against 30% in AlCrN.", "Other dopants weren't checked, nor the effects of vacancies or strain.", "VASP's r²SCAN+rVV10 differs by 1% on 7 energies (of 339 meV per formula unit on average).", "In undoped crystals, on 33 energies (of 350 meV per formula unit on average), the differences from the RPA are 3% for r²SCAN+rVV10, 5% for r²SCAN, 9% for PBEsol, 6% for LDA and 4% for HSE06.", "A doped cell's stress-free phases are searched twice, the second time harder. So a lower form may remain.", "Another quasi-random arrangement of the dopants changed 36 energies between phases by 5% on average, and 27 meV per formula unit at most."], "energy_over_the_wurtzite_phase_meV_per_formula_unit": {"layered hexagonal (held flat)": {"r²SCAN+rVV10": 167.5, "r²SCAN": 179.6, "PBEsol": 145.9, "LDA": 142.4, "HSE06": 174.8, "methods_agree_on_the_sign": "yes"}, "rock salt": {"r²SCAN+rVV10": 293.3, "r²SCAN": 336.2, "PBEsol": 225.9, "LDA": 214.3, "HSE06": 302.6, "methods_agree_on_the_sign": "yes"}, "zinc blende": {"r²SCAN+rVV10": 81.0, "r²SCAN": 81.7, "PBEsol": 73.7, "LDA": 74.1, "HSE06": 89.4, "methods_agree_on_the_sign": "yes"}}, "lowest_of_these": {"r²SCAN+rVV10": "wurtzite", "r²SCAN": "wurtzite", "PBEsol": "wurtzite", "LDA": "wurtzite", "HSE06": "wurtzite"}, "changes": {"from": "AlN, stress-free", "the layered hexagonal (held flat) phase's energy over the wurtzite phase's, in meV per formula unit": {"r²SCAN+rVV10": -49.9, "r²SCAN": -47.8, "PBEsol": -38.8, "LDA": -38.8, "HSE06": -41.1, "methods_agree_on_the_sign": "yes"}, "the rock salt phase's energy over the wurtzite phase's, in meV per formula unit": {"r²SCAN+rVV10": -7.6, "r²SCAN": -6.0, "PBEsol": 17.2, "LDA": 20.3, "HSE06": 12.2, "methods_agree_on_the_sign": "no"}, "the zinc blende phase's energy over the wurtzite phase's, in meV per formula unit": {"r²SCAN+rVV10": 33.1, "r²SCAN": 33.4, "PBEsol": 29.2, "LDA": 29.0, "HSE06": 37.1, "methods_agree_on_the_sign": "yes"}, "the wurtzite phase's gap, in eV": {"r²SCAN+rVV10": -3.62, "r²SCAN": -3.55, "PBEsol": -3.05, "LDA": -3.34, "HSE06": -3.58, "methods_agree_on_the_sign": "yes"}, "the wurtzite phase's last filled and first empty levels, in eV": {"HSE06": [0.73, -2.85]}}, "phases": {"wurtzite": {"search": "PET-MAD relaxed 211 starts, of which 208 kept this phase, and r²SCAN+rVV10 refined 7.", "r²SCAN+rVV10": {"a_A": 3.15, "c_A": 5.03, "c_over_a": 1.597, "mean_u": 0.3875, "least_and_most_buckling_of_a_column_A": [0.08, 0.72], "volume_per_cation_site_A3": 21.62, "by_element": {"Al": {"coordination": 3.9, "bond_A": 1.883, "bader_charge_e": 2.49}, "Zn": {"coordination": 3.2, "bond_A": 1.969, "bader_charge_e": 1.02}, "N": {"coordination": 4.0, "bond_A": 1.895, "bader_charge_e": -2.37}}}, "r²SCAN": {"a_A": 3.155, "c_A": 5.039}, "PBEsol": {"a_A": 3.158, "c_A": 5.041}, "LDA": {"a_A": 3.131, "c_A": 5.0}, "gap_eV": {"r²SCAN+rVV10": 1.27, "r²SCAN": 1.35, "PBEsol": 1.06, "LDA": 1.08, "HSE06": 2.05}, "lowest_sites_found": [{"what": "anion vacancy", "bonded_sites": ["Al", "Zn", "Zn", "Zn"], "nearest_dopant_A": 1.9, "nearest_vacancy_A": 5.4}, {"what": "anion vacancy", "bonded_sites": ["Al", "Al", "Zn", "Zn"], "nearest_dopant_A": 1.9, "nearest_vacancy_A": 5.4}, {"what": "anion vacancy", "bonded_sites": ["Al", "Al", "Zn", "Zn"], "nearest_dopant_A": 1.9, "nearest_vacancy_A": 5.4}]}, "layered hexagonal (held flat)": {"r²SCAN+rVV10": {"a_A": 3.332, "c_A": 4.183, "c_over_a": 1.255, "mean_u": 0.5, "least_and_most_buckling_of_a_column_A": [0.0, 0.0], "volume_per_cation_site_A3": 20.11, "by_element": {"Al": {"coordination": 4.4, "bond_A": 1.934, "bader_charge_e": 2.52}, "Zn": {"coordination": 4.0, "bond_A": 2.029, "bader_charge_e": 1.08}, "N": {"coordination": 4.5, "bond_A": 1.946, "bader_charge_e": -2.4}}}, "r²SCAN": {"a_A": 3.337, "c_A": 4.191}, "PBEsol": {"a_A": 3.341, "c_A": 4.192}, "LDA": {"a_A": 3.314, "c_A": 4.148}, "gap_eV": {"r²SCAN+rVV10": 0.8, "r²SCAN": 0.85, "PBEsol": 0.57, "LDA": 0.6, "HSE06": 1.46}, "last_filled_and_first_empty_levels'_shifts_from_the_wurtzite_phase_eV": {"HSE06": [0.59, 0.0]}}, "rock salt": {"search": "PET-MAD relaxed 211 starts, of which 211 kept this phase, and r²SCAN+rVV10 refined 7.", "r²SCAN+rVV10": {"a_A": 4.099, "volume_per_cation_site_A3": 17.22, "by_element": {"Al": {"coordination": 5.5, "bond_A": 2.011, "bader_charge_e": 2.53}, "Zn": {"coordination": 5.1, "bond_A": 2.097, "bader_charge_e": 1.14}, "N": {"coordination": 5.7, "bond_A": 2.021, "bader_charge_e": -2.42}}}, "r²SCAN": {"a_A": 4.105}, "PBEsol": {"a_A": 4.107}, "LDA": {"a_A": 4.071}, "gap_eV": {"r²SCAN+rVV10": 2.05, "r²SCAN": 2.1, "PBEsol": 1.63, "LDA": 1.69, "HSE06": 2.78}, "last_filled_and_first_empty_levels'_shifts_from_the_wurtzite_phase_eV": {"HSE06": [0.47, 1.2]}, "lowest_sites_found": [{"what": "anion vacancy", "bonded_sites": ["Al", "Al", "Al", "Zn", "Zn", "Zn"], "nearest_dopant_A": 2.0, "nearest_vacancy_A": 2.9}, {"what": "anion vacancy", "bonded_sites": ["Al", "Al", "Al", "Al", "Zn", "Zn"], "nearest_dopant_A": 2.0, "nearest_vacancy_A": 2.9}, {"what": "anion vacancy", "bonded_sites": ["Al", "Al", "Al", "Zn", "Zn", "Zn"], "nearest_dopant_A": 2.0, "nearest_vacancy_A": 2.9}]}, "zinc blende": {"search": "PET-MAD relaxed 211 starts, of which 211 kept this phase, and r²SCAN+rVV10 refined 6.", "r²SCAN+rVV10": {"a_A": 4.429, "volume_per_cation_site_A3": 21.72, "by_element": {"Al": {"coordination": 3.8, "bond_A": 1.881, "bader_charge_e": 2.48}, "Zn": {"coordination": 3.3, "bond_A": 1.964, "bader_charge_e": 1.0}, "N": {"coordination": 3.9, "bond_A": 1.892, "bader_charge_e": -2.35}}}, "r²SCAN": {"a_A": 4.436}, "PBEsol": {"a_A": 4.439}, "LDA": {"a_A": 4.402}, "gap_eV": {"r²SCAN+rVV10": 1.38, "r²SCAN": 1.46, "PBEsol": 1.14, "LDA": 1.19, "HSE06": 2.15}, "last_filled_and_first_empty_levels'_shifts_from_the_wurtzite_phase_eV": {"HSE06": [-0.08, 0.02]}, "lowest_sites_found": [{"what": "anion vacancy", "bonded_sites": ["Al", "Al", "Zn", "Zn"], "nearest_dopant_A": 1.9, "nearest_vacancy_A": 3.1}, {"what": "anion vacancy", "bonded_sites": ["Al", "Al", "Zn", "Zn"], "nearest_dopant_A": 1.9, "nearest_vacancy_A": 3.1}, {"what": "anion vacancy", "bonded_sites": ["Al", "Al", "Zn", "Zn"], "nearest_dopant_A": 1.9, "nearest_vacancy_A": 7.0}]}}, "r²SCAN+rVV10_structure_of_the_wurtzite_phase": {"cell_A": [[9.451, 0.0, 0.0], [0.0, 10.913, 0.0], [0.0, 0.0, 10.06]], "fractional_positions": {"Al": "0.9998 0.9978 0.9992; 0.1655 0.2490 0.0023; 0.9989 0.1638 0.2492; 0.1620 0.4148 0.2505; 0.0010 0.9991 0.4999; 0.1652 0.2507 0.4977; 0.9985 0.1623 0.7503; 0.1372 0.3997 0.7624; 0.9980 0.5039 0.0025; 0.1638 0.7498 0.0055; 0.0021 0.6685 0.2518; 0.1638 0.9143 0.2525; 0.0017 0.5028 0.5011; 0.1646 0.7522 0.5030; 0.0021 0.6700 0.7533; 0.1643 0.9180 0.7515; 0.5011 0.2510 0.0022; 0.3294 0.1641 0.2518; 0.4700 0.3947 0.2657; 0.5019 0.2457 0.4998; 0.3335 0.1634 0.7537; 0.3310 0.4958 0.0058; 0.5018 0.7126 0.0209; 0.4985 0.9195 0.2618; 0.5019 0.7436 0.5030; 0.5003 0.9255 0.6727; 0.8339 0.2519 0.9989; 0.6687 0.1662 0.2529; 0.6792 0.0028 0.4916; 0.8351 0.2486 0.5021; 0.6681 0.1637 0.7500; 0.8409 0.4134 0.7411; 0.6703 0.5001 0.9260; 0.8371 0.7517 0.0022; 0.8384 0.9169 0.2513; 0.6692 0.4998 0.5091; 0.8385 0.7497 0.5033; 0.6705 0.6798 0.7466; 0.8352 0.9178 0.7497", "Zn": "0.3071 0.0129 0.0121; 0.3196 0.0069 0.4937; 0.5129 0.3955 0.7533; 0.3277 0.6702 0.2573; 0.3300 0.5028 0.4742; 0.3339 0.7021 0.7630; 0.6926 0.0151 0.0159; 0.8605 0.4031 0.2670; 0.6726 0.6965 0.2682", "N": "0.0002 0.0016 0.1883; 0.1636 0.2487 0.1899; 0.9991 0.1658 0.4402; 0.1546 0.4125 0.4389; 0.9997 0.0017 0.6896; 0.1663 0.2487 0.6902; 0.0005 0.1667 0.9394; 0.1654 0.4168 0.9409; 0.0068 0.5052 0.1875; 0.1569 0.7550 0.1891; 0.0001 0.6651 0.4421; 0.1536 0.9119 0.4377; 0.0054 0.5020 0.6917; 0.1557 0.7560 0.6898; 0.9993 0.6651 0.9404; 0.1585 0.9104 0.9381; 0.3334 0.9991 0.2060; 0.5014 0.2451 0.1912; 0.3328 0.1826 0.4355; 0.5139 0.4126 0.4422; 0.3311 0.0000 0.7038; 0.4984 0.2354 0.6845; 0.3340 0.1796 0.9399; 0.5004 0.4204 0.9511; 0.3328 0.4876 0.1929; 0.5012 0.7616 0.1898; 0.3329 0.6756 0.4578; 0.5112 0.9137 0.4587; 0.5113 0.7587 0.6913; 0.3320 0.6613 0.9537; 0.6664 0.9992 0.2091; 0.8318 0.2424 0.1860; 0.6706 0.1684 0.4409; 0.8335 0.4170 0.4612; 0.6743 0.0031 0.6846; 0.8352 0.2483 0.6916; 0.6656 0.1779 0.9359; 0.8395 0.4163 0.9345; 0.8443 0.7544 0.1877; 0.6704 0.6628 0.4583; 0.8381 0.9140 0.4406; 0.6742 0.5064 0.7094; 0.8381 0.7524 0.6921; 0.6690 0.6690 0.9397; 0.8384 0.9127 0.9363"}}, "run_times": ["one phase's search with PET-MAD, and its r²SCAN+rVV10 relaxations in our DFT code, 6 runs (93 atoms): 386 to 2,665 s each on 8 vCPUs (Intel Xeon).", "one route's r²SCAN+rVV10 relaxations and elastic bands in our DFT code, with starts and steps from PET-MAD (93 atoms): 1,525 s on 8 vCPUs (Intel Xeon).", "r²SCAN+rVV10 single points in our DFT code, with a search for lower electronic states and Bader charges (93 atoms): 739 s on 8 vCPUs (Intel Xeon).", "the phases, bands and saddle relaxed again in r²SCAN, in our DFT code, with steps from PET-MAD (93 atoms): 583 s on 8 vCPUs (Intel Xeon).", "r²SCAN single points in our DFT code, with a search for lower electronic states (93 atoms): 74 s on 8 vCPUs (AMD EPYC).", "the phases, bands and saddle relaxed again in PBEsol, in our DFT code, with steps from PET-MAD (93 atoms): 561 s on 8 vCPUs (Intel Xeon).", "PBEsol single points in our DFT code, with a search for lower electronic states (93 atoms): 580 s on 8 vCPUs (Intel Xeon).", "the phases, bands and saddle relaxed again in LDA, in our DFT code, with steps from PET-MAD (93 atoms): 402 s on 8 vCPUs (AMD EPYC).", "LDA single points in our DFT code, with a search for lower electronic states (93 atoms): 135 s on 8 vCPUs (Intel Xeon).", "HSE06 single points in our DFT code, with a search for lower electronic states (93 atoms): 72 s on one H100."]}